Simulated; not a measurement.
{"what": "Modifying a surface, as before an etch: added HCl, on hydroxylated monoclinic HfO₂(-111), with 2.3 terminal OH and 2.3 bridging OH per nm²", "coverage": "8 HCl molecules in the cell, which is 6.1 per nm², or 8/3 for each (1×1) cell of the unreconstructed face", "series": "The coverage changes, through 1, 2, 4, 6 and 8 in the cell.", "method": "Plane-wave PAW DFT in our DFT code, with a smooth cutoff centred on 570 eV, a Γ-centred 2×2 mesh, a dipole correction, and Gaussian smearing of 0.02 eV, extrapolated to zero. Slabs and gases were relaxed in r²SCAN+rVV10. RPBE, rev-vdW-DF2 and HSE06 are single points on the r²SCAN+rVV10 structures and lattice, and of those only rev-vdW-DF2 has dispersion. The cell keeps the untreated lattice, so a modified layer can be strained. Energies have no zero-point, thermal or spin–orbit terms, and none is a barrier. Each slab's energy had a search for lower electronic states, spin-polarised ones included (a lighter one in HSE06). Each gas is the lowest of a few shapes, in each functional's own lowest spin, which needn't be the measured ground state.", "starting_surface": "Hf₃₆H₁₂O₇₈, over 131.0 Å². The slab was cut from the bulk crystal, with 3 trilayers, of which the lowest is held. Water was split on it, at places that were sought with the learned potential PET-MAD and ranked in r²SCAN+rVV10. Its back has the same ending, which is held too. A terminal OH can lean over to bridge two Hf at almost no change of energy, so an adsorbate can move it. On the like face of ZrO₂ every OH is bridging.", "search": "Basin hopping with short anneals, on the learned potentials PET-MAD-XS and PET-MAD-S (1.6), which have no spin, tried 12,329 structures, with the added atoms on the surface, in its bonds and beneath it. The lowest structures on like materials and with other added elements were also tried here, first on a learned potential. The structure shown was missed by this coverage's own search, and made from the lowest on a material with other elements of the same groups. The surface's own atoms could move, but none was added or lost. A structure didn't count if a molecule had come off (but for a hydride that hydrogen bonds hold), if two like added atoms had bonded, if one lay among the held atoms, or if it stood over 6 Å above the starting top. DFT calculated 17 of them and relaxed 12, with PET-MAD-S choosing the optimiser's steps. The lowest in this cell needn't be the real surface's form, nor one that it can reach.", "known_errors": "This surface's values haven't been checked against measurements. On elemental metals, r²SCAN+rVV10 overbound 14 measured adatoms by a mean 12% of their bonds (0.41 eV), and RPBE erred by 5%. Against nine measured enthalpies of reactions among main-group gases, the bare electronic energies were off by a mean 2% (0.16 eV) in r²SCAN+rVV10, 8% in RPBE, 5% in rev-vdW-DF2 and 2% in HSE06. Against four of tungsten's fluorides, which also lack spin–orbit coupling, r²SCAN+rVV10 overbound by a mean 7% (0.9 eV). Removal energies haven't been checked against measurements, and aren't etch rates. They can jump by several eV between coverages, with how well the hole heals. Of about 1,600 whose remaining atoms another calculation also reached, a fifth were over 10% lower with the rest in its lowest known form. RPBE's removal energies can be far below the others'. In one test each on Si, TiN and HfO₂, relaxing the slabs in RPBE at its own volume raised them by 1, 5 and 19% (up to 0.65 eV), which closed under a fifth of that difference. A second search, twice as hard and from another seed, ended over 0.05 eV a cell above or below the first in 3 of 78 plain overlayers, and in 33 of 76 rebuilt layers. Those 33 differed by a median 3% of the mean reaction energy (0.04 eV), and four by over 10%. On the same structures and one k-point, VASP differed from our DFT code by a mean 0.7% in both 173 reaction energies (0.01 eV) and 100 removal energies (0.03 eV).", "lowest_structure_in_r²SCAN+rVV10": "The added atoms lie on the surface, and break none of its back bonds. Still whole: 2 of the 8 HCl. Formed, and still on the surface: 3 H₂O (3 bonded to an atom of the surface).", "reaction_energies_eV (negative is downhill)": [{"reaction": "HCl(g) → HCl(surface, split or whole)", "mean_from_the_starting_surface": {"r²SCAN+rVV10": -1.36, "RPBE": -0.6, "rev-vdW-DF2": -1.17, "HSE06": -1.05}, "methods_on_its_sign": "they agree", "mean_from_6_to_8_in_the_cell": {"r²SCAN+rVV10": -0.49, "RPBE": -0.03, "rev-vdW-DF2": -0.44, "HSE06": -0.21}}], "taking_off_an_atom": {"about": "The energy to take one atom of the surface into the gas, alone or with ligands from within 5 Å. PET-MAD-S ranked up to 12 unlike atoms that have enough within that reach, mostly with only their own and the nearest others, and DFT relaxed what the easiest of those left behind. That had no further search, so each value is an upper bound on its reaction's energy in this cell. A lone atom was taken from a modified site. Bonds and moves are net changes, since a like atom can drop into the hole. Only these products were tried.", "from_this_surface": [{"leaves_as": "HfCl₄(g)", "its_unpaired_electrons_in_r²SCAN+rVV10": 0, "energy_eV": {"r²SCAN+rVV10": 5.65, "RPBE": 2.19, "rev-vdW-DF2": 4.92, "HSE06": 4.17}, "methods_on_the_sign": "they agree", "bonds_cut": {"Hf–O": 6, "Hf–Cl": 1, "Cl–H": 2}, "net_bonds_gained_by_the_rest": {"Cl–H": 1, "O–H": 1}, "its_ligands": "It had 1 of its 4 ligands, and took 3 from other atoms.", "atoms_tried": 6, "largest_move_of_the_rest_Å": 2.91}, {"leaves_as": "H₂O(g)", "its_unpaired_electrons_in_r²SCAN+rVV10": 0, "energy_eV": {"r²SCAN+rVV10": 1.44, "RPBE": 0.43, "rev-vdW-DF2": 1.16, "HSE06": 1.05}, "methods_on_the_sign": "they agree", "bonds_cut": {"Hf–O": 2, "O–H": 1}, "net_bonds_gained_by_the_rest": {"Hf–Cl": 1}, "its_ligands": "It had 1 of its 2 ligands, and took 1 from other atoms.", "atoms_tried": 12, "largest_move_of_the_rest_Å": 2.52, "with_the_rest_in_its_lowest_known_form": {"about": "Another calculation reached a lower structure of the remaining atoms, by taking H₂O off the surface with added HCl (8 in the cell), in another structure of that surface. Getting there from this one may take several hops, which weren't calculated.", "energy_eV": {"r²SCAN+rVV10": 1.0, "RPBE": 0.46, "rev-vdW-DF2": 0.84, "HSE06": 0.74}}}]}, "the_modified_layer": {"about": "All in r²SCAN+rVV10, as means over each group. For the surface's own atoms, two numbers are the values before and after the modification. Bonds are judged by distance. A back bond joins two of the starting surface's atoms, other than H and terminal groups, and counts as broken once it's 25% longer or another atom has gone into it. ICOHP (more negative for a stronger covalent bond, and not a bond energy) and the bond order ICOBI come from our DFT code's own, still provisional projection, and compare only between bonds of the same elements. Bader's charges are left out where their basins are in doubt. Löwdin's depend on the projection, and show only trends.", "added_atoms": [{"atoms": "6 Cl, bonded to 1 Hf", "height_over_those_Å": 2.49, "Bader_charge_e": -0.69, "Löwdin_charge_e": -0.41, "Cl–Hf": {"length_Å": 2.517, "range_Å": [2.48, 2.56], "ICOHP_eV": -4.11, "ICOBI": 0.65}}, {"atoms": "2 Cl, bonded to 1 H", "height_over_those_Å": 0.42, "Bader_charge_e": -0.39, "Löwdin_charge_e": -0.19, "Cl–H": {"length_Å": 1.317, "ICOHP_eV": -7.33, "ICOBI": 0.81}}, {"atoms": "6 H, bonded to 1 O", "height_over_those_Å": 0.67, "Bader_charge_e": 0.63, "Löwdin_charge_e": 0.41, "H–O": {"length_Å": 0.977, "ICOHP_eV": -8.91, "ICOBI": 0.73}}, {"atoms": "2 H, bonded to 1 Cl", "height_over_those_Å": -0.42, "Bader_charge_e": 0.36, "Löwdin_charge_e": 0.24, "H–Cl": {"length_Å": 1.317, "ICOHP_eV": -7.33, "ICOBI": 0.81}}], "lowest_and_highest_added_atom_over_the_starting_top_Å": [-0.79, 1.49], "mean_distance_to_the_nearest_like_added_atom_Å": {"H": 3.02, "Cl": 3.49}, "the_surface's_atoms": [{"atoms": "6 Hf, bonded to 1 Cl of the added atoms", "rise_Å": 0.04, "Bader_charge_e": [2.72, 2.7], "change_of_Löwdin_charge_e": -0.08, "back_bonds_an_atom": {"before": 6.0, "kept": 6.0}, "kept_back_bonds": {"to": "O", "length_Å": [2.144, 2.14], "ICOHP_eV": [-4.5, -4.43], "ICOBI": [0.544, 0.521]}}, {"atoms": "6 O, bonded to 1 H of the added atoms", "rise_Å": 0.25, "Bader_charge_e": [-1.32, -1.3], "change_of_Löwdin_charge_e": 0.09, "back_bonds_an_atom": {"before": 1.5, "kept": 1.5}, "kept_back_bonds": {"to": "Hf", "length_Å": [2.169, 2.256], "ICOHP_eV": [-4.49, -3.26], "ICOBI": [0.572, 0.365]}}], "broken_back_bonds_in_the_cell": 0, "held_by_hydrogen_bonds_alone": {"HCl": 2}}, "levels_eV": {"about": "The edges are the highest filled and lowest empty levels on the mesh, from the vacuum over the top face. The whole slab's are often states of its untreated back, so the upper half's take only levels with a third or more of their weight above about the starting slab's middle, and can jump by 1 eV or more as a level crosses that share. They are a thin slab's, which may be surface states, and aren't the bulk's ionisation energy or electron affinity.", "edges": {"r²SCAN+rVV10": {"before": {"whole_slab": [-7.01, -2.14], "upper_half": [-7.01, -2.14]}, "after": {"whole_slab": [-7.74, -3.27], "upper_half": [-7.74, -3.27]}}, "HSE06": {"before": {"whole_slab": [-7.74, -1.76], "upper_half": [-7.74, -1.76]}, "after": {"whole_slab": [-8.35, -2.87], "upper_half": [-8.35, -2.87]}}}, "rise_of_the_vacuum_level_over_the_held_atoms'_potential": {"r²SCAN+rVV10": 1.05, "RPBE": 1.06, "rev-vdW-DF2": 0.96, "HSE06": 1.09}}, "other_structures": {"others_that_r²SCAN+rVV10_relaxed_to_within_0.01_to_0.2_eV_a_cell": 3, "some_with_other_sites_or_bonds (which needn't be the next lowest)": [{"r²SCAN+rVV10_energy_above_this_one_eV_a_cell": 0.31, "added_atoms": "6 H bonded to 1 O; 5 Cl bonded to 1 Hf; 2 Cl bonded to 1 H; 2 H bonded to 1 Cl; 1 Cl bonded to 2 Hf. Broken bonds of the surface's own: 1."}]}, "structure": {"about": "Relaxed in r²SCAN+rVV10, in Cartesian Å, and without its 81 deepest atoms.", "cell": [[11.87, 0.0, 0.0], [-4.945, 11.033, 0.0], [0.0, 0.0, 31.0]], "added": ["Cl 1.66 8.61 14.78", "Cl 0.89 1.10 14.75", "H 2.78 8.05 14.36", "H 2.01 0.54 14.34", "Cl 4.68 7.40 13.71", "Cl -0.99 11.02 13.70", "Cl -1.60 3.72 13.67", "H 5.14 9.61 13.50", "H 4.26 2.35 13.47", "H -1.20 5.93 13.46", "Cl 7.39 1.75 13.23", "Cl 1.80 5.33 13.22", "Cl -3.82 8.88 13.21", "H 9.59 1.49 12.51", "H 4.02 5.13 12.50", "H -1.62 8.82 12.49"], "others": ["H 6.23 10.73 13.52", "H 0.01 6.90 13.46", "H 5.67 2.95 13.35", "O 5.38 10.48 13.12", "O 4.74 3.12 13.10", "O -0.89 6.79 13.10", "H 1.35 9.92 12.94", "H 0.70 2.63 12.93", "H 7.16 6.69 12.79", "O 6.76 6.28 12.02", "O 1.17 10.01 11.99", "O 0.52 2.65 11.98", "O 9.67 1.54 11.54", "O 4.08 5.23 11.53", "O -1.54 8.91 11.52", "O 3.88 9.02 11.43", "O 3.22 1.67 11.42", "O -2.39 5.36 11.41", "Hf -1.25 3.57 11.19", "Hf -0.59 10.92 11.18", "Hf 5.01 7.23 11.18", "O 0.23 0.07 10.91", "O 0.89 7.43 10.89", "O 6.48 3.75 10.86", "Hf 5.14 10.52 10.84", "Hf -1.12 6.84 10.83", "Hf 4.47 3.17 10.83", "Hf 1.94 5.63 10.76", "O 6.27 8.74 10.75", "Hf 7.55 1.96 10.75", "O 5.61 1.39 10.75", "Hf -3.66 9.30 10.74", "O 0.00 5.07 10.74", "Hf 2.10 9.01 10.45", "Hf 7.70 5.33 10.44", "Hf 1.43 1.65 10.44", "O 8.08 0.05 10.08", "O 2.48 3.73 10.08", "O -3.13 7.40 10.07", "O 8.84 3.43 9.95", "O 3.24 7.11 9.95", "O -2.37 10.79 9.94", "O -0.32 2.52 9.62", "O 5.94 6.21 9.62", "O 0.35 9.90 9.62"]}, "beyond_DFT": {"method": "The RPA is exact exchange and the random-phase approximation's correlation on PBEsol's orbitals, in our DFT code, as single points without spin on the r²SCAN+rVV10 structures, and rSE adds renormalised single excitations. The slabs have one shifted k-point, or 2×2 where that needed a large correction, and 10 Å or more of vacuum, and the response a cutoff of 200 eV, with our DFT code's own corrections for the mesh and that cutoff. A 2×2 mesh moved three such energies by at most 2%, and six with large corrections by 1 to 22% (about 0.02 eV at most). 400 eV moved three on Si(100) by about 1%. These values haven't been checked against measurements.", "k_mesh": "1×1", "reaction": "HCl(g) → HCl(surface, split or whole)", "mean_from_the_starting_surface_eV": {"RPA": -1.17, "RPA+rSE": -1.22}, "doubts": ["rSE may overbind on a metal with an empty d shell: against 13 measured adsorptions on TiO₂ it did so by a mean 29% (0.23 eV), where the plain RPA erred by 8%."]}, "run_times": ["r²SCAN+rVV10 relaxation of the starting surface in our DFT code, with other functionals' single points (126 atoms): 916 s on 16 vCPUs (AMD EPYC).", "r²SCAN+rVV10 relaxations of a gas in our DFT code, with other functionals' single points, 3 runs (2 to 5 atoms): 191 to 800 s each on 8 vCPUs (AMD EPYC).", "relaxations with the treatment undone, on the learned potential PET-MAD-S (1.6): 48 s on 16 vCPUs (AMD EPYC 9755).", "HSE06 single points in our DFT code, from r²SCAN+rVV10's states, 2 runs (126 to 142 atoms): 82 to 201 s each on one H100.", "basin hopping on the learned potentials PET-MAD-XS and PET-MAD-S (1.6), 2 runs (142 atoms): 4,198 to 6,096 s each on 16 vCPUs (AMD EPYC, Intel Xeon).", "r²SCAN+rVV10 relaxations of a coverage's candidates in our DFT code, with other functionals' single points, 2 runs (142 atoms): 2,395 to 8,130 s each on 16 vCPUs (AMD EPYC 9755, Intel Xeon).", "relaxations with a learned potential, and not DFT, 2 runs (142 atoms): 2 s each on one shared H100.", "r²SCAN+rVV10 relaxations of the surfaces that products leave behind, in our DFT code, with other functionals' single points (137 atoms): 5,188 s on 16 vCPUs (AMD EPYC 9755).", "the RPA on PBEsol's orbitals, in our DFT code, 2 runs (2 to 142 atoms): 12 to 90 s each on one H100.", "the RPA on PBEsol's orbitals, in our DFT code (126 atoms): 75 s on one H200."]}